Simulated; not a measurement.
{"formula": "VPd15In4", "space_group": "P4/mmm", "property": "electric field gradients and quadrupole couplings", "method": {"name": "r²SCAN", "program": "dft", "known_error": "In our tests on 74 crystals, none a known magnet or with a U, 83 quadrupole couplings lay typically 10% from the measured ones, but small ones can be far off, and in four salts with nearly degenerate d orbitals Fe's Mössbauer splittings were mostly 1.6 to 3 times too large."}, "notes": ["Spin–orbit coupling is left out, which can move the gradients at and beside In. In our tests it moved some heavy elements' by next to nothing, and Bi's in Bi₂Se₃ by over half.", "The gradients are those of the magnetic state, whose order, uneven filling of the orbitals or slight distortion can give a site a gradient or an asymmetry that the structure's symmetry forbids. An NQR line leaves out the hyperfine field of that order, which would split it.", "The remaining notes are on the crystal's structure and ground state.", "r²SCAN can give a metal moments that are too large, or that the real one lacks, and can choose the wrong order."], "caution": "Some of these results are doubtful; see the notes after them.", "structure": {"cell": {"a": 3.955, "c": 20.041}, "sites": [["V", "1a", 0, 0, 0], ["Pd", "1c", 0.5, 0.5, 0], ["Pd", "2e", 0, 0.5, 0.5], ["Pd", "2h", 0.5, 0.5, 0.1937], ["Pd", "2h", 0.5, 0.5, 0.3979], ["Pd", "4i", 0, 0.5, 0.0922], ["Pd", "4i", 0, 0.5, 0.2966], ["In", "2g", 0, 0, 0.1973], ["In", "2g", 0, 0, 0.3987]], "relaxed_in": "r²SCAN", "starting_structure": "a calculated one from the Alexandria database"}, "values": {"sites": null}, "ground_state": {"method": "r²SCAN", "program": "dft", "energy_above_hull_meV_per_atom": 18, "magnetic_order": "antiferromagnetic"}, "notes_on_the_results": {"notes": ["The gradients are for atoms at rest. Vzz is the tensor's principal value of largest size, in 10²¹ V/m², and η its asymmetry. C_Q is the size of eQVzz/h, for ¹¹⁵In, which has spin 9/2 and Q = +772 mb (Stone, IAEA, INDC(NDS)-0833, 2021). A site's number counts its element's sites in the structure's order. None is given as a value, since a gradient at In didn't settle.", "At In1, Vzz = +0.72 along c and η = 0, so ¹¹⁵In has C_Q = 13.4 MHz and its highest NQR line at 2.24 MHz. A coarser mesh of k-points changes it by 6%.", "The gradient at In2 didn't settle, since its Vzz of about +0.15 changes by 0.06 on a coarser mesh of k-points.", "By Löwdin's projections, In1's p orbital along the axis of Vzz holds 0.69 electrons, and the two across it 0.67 each on average. These counts move charge from anions to cations, so they compare only between sites with like neighbours, and to about 0.03 electron. In our tests an imbalance of under 0.2 electron followed the gradient poorly.", "Vzz at other sites: V +1.91, Pd1 −7.61, Pd2 −3.94, Pd3 −5.54, Pd4 −5.63, Pd5 −6.96, Pd6 −4.49.", "At another element's site that isn't called unsure, a coarser mesh of k-points may change the gradient by up to a quarter, or by 0.04 × 10²¹ V/m² where it is small."]}, "run_times": {"this_property": ["r²SCAN single point with electric field gradients, 2 runs (40 atoms, spin-polarised): 7.0 min (81 k-points) and 9.6 min (243 k-points) on 16 vCPUs (Intel Xeon).", "r²SCAN single point, 2 runs (40 atoms, 200 k-points, spin-polarised): 8.9 to 9.3 min each on 16 vCPUs (Intel Xeon).", "Together these used 9.3 vCPU-hours."]}}